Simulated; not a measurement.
{"formula": "Pd8AuAl2", "space_group": "C2/m", "property": "Mössbauer parameters", "of": {"nucleus": "197Au"}, "method": {"name": "r²SCAN", "program": "dft", "known_error": "Those of linear gold(I) were 11 to 38% too small, and those of square-planar gold(III) up to 1.9 mm/s off, most of all where the measured one is near zero."}, "notes": ["Spin–orbit coupling is left out, which can move the gradients at and beside Au. In our tests it moved some heavy elements' by next to nothing, and Bi's in Bi₂Se₃ by over half."], "structure": {"cell": {"a": 13.714, "b": 4.018, "c": 6.298, "beta": 109.33}, "sites": [["Pd", "4i", 0.1061, 0, 0.4702], ["Pd", "4i", 0.1802, 0, 0.9256], ["Pd", "4i", 0.3459, 0, 0.7799], ["Pd", "4i", 0.4556, 0, 0.2739], ["Au", "2a", 0, 0, 0], ["Al", "4i", 0.2805, 0, 0.3422]], "relaxed_in": "r²SCAN", "starting_structure": "a calculated one from the Alexandria database"}, "values": {"sites": {"Au": {"isomer_shift_mm_per_s": null, "quadrupole_splitting_mm_per_s": -0.54, "Vzz_1e21_V_per_m2": -4.7, "asymmetry": 0.74, "Vzz_axis": "at 18° to its shortest bond (to Pd)"}}}, "ground_state": {"method": "r²SCAN", "program": "dft", "energy_above_hull_meV_per_atom": 0, "magnetic_order": "none"}, "notes_on_the_results": {"notes": ["The parameters are for atoms at rest. Velocities are for the γ ray of 77.3 keV. The splitting has the sign of eQVzz, for the ground level's tabulated quadrupole moment Q of +547 mb (Stone, IAEA, INDC(NDS)-0833, 2021).", "At Au the isomer shift comes out as +1.44 mm/s.", "By Löwdin's projections in the DFT code, Au's d orbitals hold 9.70 electrons, and dxy + dx²−y² − (dxz + dyz)/2 − dz² is +0.03, with z along the axis of Vzz. These counts move charge from anions to cations, so they compare only between sites with like neighbours, and to about 0.03 electron. A positive imbalance makes Vzz more positive, but uneven p orbitals, which aren't counted, often outweigh it.", "The isomer shift is against a source in Pt, from the density at the nucleus by a straight line that is fitted to the measured shifts of 12 sites. It misses those by nearly a fifth of their range, so the shift isn't given as a value."]}, "run_times": {"this_property": ["r²SCAN single point with electric field gradients (11 atoms, 1,250 k-points): 95 s on 16 vCPUs (Intel Xeon).", "r²SCAN single point with electric field gradients on a coarser k-mesh as a check (11 atoms, 576 k-points): 93 s on 4 vCPUs (Intel Xeon).", "r²SCAN single point (11 atoms, 576 k-points): 19 s on 16 vCPUs (AMD EPYC).", "Together these used 37 vCPU-minutes."]}}